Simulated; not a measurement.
{"formula": "TlSmP2Se6", "space_group": "P2_1", "property": "orbital make-up of the electronic states", "method": {"name": "r²SCAN+rVV10, with Löwdin's projections of the states", "program": "our DFT code", "known_error": "In our tests on 61 crystals, our DFT code and VASP agreed within 0.05 eV on a centre and 1 point on a share nine times in ten, but another choice of orbitals often changes a share by 10 to 60% of itself, and typically moves a centre by 0.1 eV, or by 0.3 for an early metal's d and 0.7 for a metal's p."}, "notes": ["Our DFT code projects the states on free atoms' orbitals, made orthogonal by Löwdin's method, and our own script averages over energy, so counts and shares are approximate.", "A shell's centre is the mean energy of the middle 80% of its filled states, over all its element's atoms, and its marks are the means around their 10% and 90% points. Its count includes its share of the bonds, so a formally empty shell has one too.", "Energies are from the valence-band top, and states are counted down to −17 eV. A shell may have gaps between its marks, so its centre is a mean and needn't be a level. Weight in a distant band can pull a mark far out, and the centre too.", "The shares of the highest filled and the lowest empty state are means over any states that are degenerate with them. Those within 0.3 eV can differ, since a flatter band nearby can outweigh that state.", "The rest of the states lies in shells that aren't named, such as most elements' outer s, or in no orbital, as between the atoms. Most metals' empty p shells aren't projected on, so their neighbours' counts and shares take in part of that weight.", "The d shell of Sm is wide enough to take in part of the neighbours' states, so its weight in the filled states can be too high.", "These states are calculated without spin–orbit coupling, which would split Se 4p and Tl 6p.", "The remaining notes are on the crystal's structure and ground state.", "Sm is calculated as trivalent, with its 4f electrons held in the core, so their moment and levels are left out. Its PAW file is pslibrary's, regenerated with an added f projector that was set by agreement with VASP.", "Sm's empty 4f level may really lie below the conduction band, and narrow the gap.", "The gap in r²SCAN+rVV10 is typically 20 to 30% too narrow, by our tests.", "The ground state's values with spin–orbit coupling are our DFT code's without it, plus the changes that VASP finds in r²SCAN, since our DFT code can't add it with our PAW files that hold 4f electrons in the core."], "values": {"filled_shells": {"Tl 6s": {"electrons_per_atom": 2.0, "centre_eV": -4.01, "lower_mark_eV": -5.7, "upper_mark_eV": -0.5}, "Tl 6p": {"electrons_per_atom": 1.0, "centre_eV": null, "lower_mark_eV": null, "upper_mark_eV": -1.1}, "Sm 5d": {"electrons_per_atom": 1.8, "centre_eV": null, "lower_mark_eV": null, "upper_mark_eV": -1.0}, "P 3p": {"electrons_per_atom": 3.0, "centre_eV": null, "lower_mark_eV": null, "upper_mark_eV": -2.8}, "Se 4p": {"electrons_per_atom": 4.4, "centre_eV": -2.51, "lower_mark_eV": -5.9, "upper_mark_eV": -0.7}}, "shares_within_0.3_eV_of_the_valence_band_top_percent": {"Se 4p": 76, "Tl 6s": 15, "Sm 5d": 2, "P 3p": 2, "Tl 6p": 1, "the rest": 4}, "shares_within_0.3_eV_of_the_conduction_band_bottom_percent": {"Se 4p": 32, "Sm 5d": 31, "P 3p": 11, "Tl 6p": 3, "the rest": 22}, "shares_of_the_highest_filled_state_percent": {"Se 4p": 68, "Tl 6s": 23, "P 3p": 2, "Sm 5d": 2, "Tl 6p": 1, "the rest": 4}, "shares_of_the_lowest_empty_state_percent": {"Sm 5d": 38, "Se 4p": 28, "P 3p": 11, "Tl 6p": 3, "the rest": 20}}, "structure": {"cell": {"a": 6.797, "b": 7.61, "c": 10.147, "beta": 90.78}, "sites": [["Tl", "2a", 0.1865, 0, 0.4923], ["Sm", "2a", 0.2876, 0.7809, 0.9979], ["P", "2a", 0.1874, 0.2876, 0.8211], ["P", "2a", 0.3104, 0.5066, 0.6991], ["Se", "2a", 0.0889, 0.6926, 0.2617], ["Se", "2a", 0.0969, 0.7151, 0.7275], ["Se", "2a", 0.1347, 0.4085, 0.0168], ["Se", "2a", 0.3487, 0.411, 0.5035], ["Se", "2a", 0.4242, 0.0887, 0.8231], ["Se", "2a", 0.4275, 0.0887, 0.1805]], "relaxed_in": "r²SCAN+rVV10", "starting_structure": "a calculated one from the Materials Project"}, "ground_state": {"method": "r²SCAN+rVV10", "program": "our DFT code", "energy_above_hull_meV_per_atom": 0, "magnetic_order_without_4f_moments": "none"}, "notes_on_the_results": {"notes": ["Part of Tl 6p lies far down, among the s bands, which pull its lower mark down to −13.8 eV, and can pull its centre too, which comes out at −4.05 eV, so neither is given as a value.", "Part of Sm 5d lies far down, among the s bands, which pull its lower mark down to −11.0 eV, and can pull its centre too, which comes out at −3.14 eV, so neither is given as a value.", "Part of P 3p lies far down, among the s bands, which pull its lower mark down to −13.2 eV, and can pull its centre too, which comes out at −6.60 eV, so neither is given as a value."]}, "run_times": {"this_property": ["Our DFT code, r²SCAN+rVV10 single point with density of states (20 atoms, 48 k-points, 384-point k-mesh for the density of states): 3.2 min on 16 vCPUs (AMD EPYC)."]}}